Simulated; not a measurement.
{"formula": "RaAc2PtO5", "space_group": "P4/mbm", "property": "lattice thermal conductivity", "of": {"temperature_K": 600}, "method": {"name": "the phonons' Boltzmann equation with three-phonon, four-phonon and isotope scattering, and wave-like tunnelling between branches, on forces from r²SCAN", "program": "The DFT code, phono3py 4.13 and FourPhonon 1.3, with our own scripts for the force constants", "known_error": "In our test of r²SCAN near 300 K on 7 crystals with such strongly damped phonons, it was typically a factor of 1.4 from the measured value, and mostly too low."}, "notes": ["The crystal is taken as perfectly ordered, and any mixing of its elements on one kind of site, as in a solid solution, would usually lower the conductivity, and greatly if their masses differ widely.", "The conductivity is a mean over directions, for the perfect lattice as it is at 0 K, whether or not that survives to this temperature.", "The force constants were fitted to the forces in 66 randomly displaced supercells, with Born charges found by perturbation theory with r²SCAN.", "The strongest bonds set the cubic forces' share, which says little of a loosely held atom.", "The carriers' medians are weighted by the heat that each mode carries, and that of the free path needn't be the product of the other two. These medians follow whichever modes still carry the heat, so more scattering can raise them.", "Branches are counted from the lowest at each wavevector.", "The phonons' mesh has 441 wavevectors, and a listed mode's share of the heat is that of all its equivalent wavevectors together. The modes nearest Γ also stand for the longer waves that the mesh misses, so their shares, and those of the lowest frequencies, depend on the mesh. The four-phonon rates are sampled at random, so the lifetime and share of a mode that is scattered mostly that way can be far off.", "Tunnelling between branches is in the conductivity, and is left out of the shares of the heat and of the medians.", "Ra and Ac are each taken as one isotope, and the defects that radioactive decay leaves in a real crystal, which lower its conductivity, are left out.", "Wavevectors q are in the reciprocal axes of the conventional cell.", "The vibrations are calculated without spin–orbit coupling, which can shift them with such heavy atoms.", "The remaining notes are on the crystal's structure and ground state.", "Nearly all the compounds of Ra from which the hull is built are copies of like elements' compounds, so a missing competing phase is likelier than usual.", "In our tests on compounds of Rh, Ir, Pd, Pt or Au with oxygen or a halogen, the gap in r²SCAN was typically 30 to 50% narrower than HSE06's, which may itself be too wide.", "With spin–orbit coupling a gap in r²SCAN is usually too narrow, so it needn't be nearer the real one than the gap without."], "caution": "Some of these results are doubtful; see the notes after them.", "values": {"conductivity_W_per_m_K": 1.5, "conductivity_by_axis_W_per_m_K": {"a": 1.5, "b": 1.5, "c": 1.6}, "isotopically_pure_conductivity_W_per_m_K": 1.5, "conductivity_in_100_nm_grains_W_per_m_K": 1.4, "conductivity_by_axis_within_one_100_nm_grain_W_per_m_K": {"a": 1.4, "b": 1.4, "c": 1.4}, "frequency_below_which_heat_is_carried_in_100_nm_grains_cm-1": {"50%": 80, "90%": 316}, "percent_of_heat_by_the_lowest_three_branches_in_100_nm_grains": 39, "lattice_thermal_diffusivity_mm2_per_s": 0.65, "isochoric_heat_capacity_MJ_per_m3_K": 2.31, "heat_carriers": {"median_free_path_nm": 2.7, "median_speed_km_per_s": 2.0, "median_lifetime_ps": 2.1, "percent_of_heat_capacity_that_carries_half_the_heat": 3.1}, "frequency_below_which_heat_is_carried_cm-1": {"50%": 64, "90%": 293}, "percent_of_heat_by_frequency_cm-1": {"0 to 100": 62, "100 to 200": 20, "200 to 300": 8, "300 to 400": 4, "400 to 500": 0, "500 to 600": 4, "over 600": 1}, "percent_of_heat_by_branch": {"1": 12, "2": 17, "3": 17, "4": 1, "5": 1, "6": 1, "7 to 54": 50}, "modes_that_carry_the_most_heat": [{"branch": 3, "at": "q = (0, 0, 1/9)", "equivalent_wavevectors": 2, "frequency_cm-1": 27, "speed_km_per_s": 4.3, "lifetime_ps": 26, "percent_of_heat": 4.5}, {"branch": 3, "at": "q = (1/7, 0, 0)", "equivalent_wavevectors": 4, "frequency_cm-1": 27, "speed_km_per_s": 3.9, "lifetime_ps": 13, "percent_of_heat": 4.2}, {"branch": 3, "at": "q = (1/7, 0, 1/9)", "equivalent_wavevectors": 8, "frequency_cm-1": 36, "speed_km_per_s": 3.8, "lifetime_ps": 7.8, "percent_of_heat": 4.0}, {"branch": 2, "at": "q = (1/7, 0, 1/9)", "equivalent_wavevectors": 8, "frequency_cm-1": 21, "speed_km_per_s": 2.2, "lifetime_ps": 21, "percent_of_heat": 3.5}, {"branch": 2, "at": "q = (1/7, 0, 0)", "equivalent_wavevectors": 4, "frequency_cm-1": 16, "speed_km_per_s": 2.3, "lifetime_ps": 29, "percent_of_heat": 3.4}, {"branch": 2, "at": "q = (1/7, 1/7, 1/9)", "equivalent_wavevectors": 8, "frequency_cm-1": 25, "speed_km_per_s": 2.1, "lifetime_ps": 14, "percent_of_heat": 1.9}, {"branch": 1, "at": "q = (1/7, 0, 1/9)", "equivalent_wavevectors": 8, "frequency_cm-1": 20, "speed_km_per_s": 2.1, "lifetime_ps": 12, "percent_of_heat": 1.9}, {"branch": 3, "at": "q = (1/7, 1/7, 1/9)", "equivalent_wavevectors": 8, "frequency_cm-1": 44, "speed_km_per_s": 3.2, "lifetime_ps": 5.1, "percent_of_heat": 1.7}], "heat_capacity_weighted_anharmonic_linewidth_percent_of_frequency": 6.1, "cubic_forces_at_classical_thermal_displacements_percent_of_harmonic": 21, "four_phonon_percent_of_heat_carrying_phonons_scattering": 18, "tunnelling_percent_of_conductivity": 29}, "structure": {"cell": {"a": 7.162, "c": 6.03}, "sites": [["Ra", "2a", 0, 0, 0], ["Pt", "2d", 0, 0.5, 0], ["Ac", "4h", 0.1752, 0.6752, 0.5], ["O", "2b", 0, 0, 0.5], ["O", "8k", 0.3617, 0.8617, 0.2434]], "relaxed_in": "r²SCAN", "starting_structure": "a guess, made by putting other elements into another crystal's structure, with its cell estimated from like compounds, by learned potentials and a fit to DFT's volumes"}, "ground_state": {"method": "r²SCAN", "program": "dft", "energy_above_hull_meV_per_atom": 0, "magnetic_order": "none"}, "notes_on_the_results": {"notes": ["The conductivity would be 18% higher without four-phonon scattering, and unchanged in the relaxation-time approximation.", "Our own correction for the longest sound waves, which phono3py's mesh samples poorly, gives 8% of the conductivity.", "The grains' walls are taken to scatter every phonon. The conductivity in grains includes 0.44 W/(m K) of tunnelling, which was calculated again with the walls' scattering added to the modes' widths. The values by axis within one grain include tunnelling.", "Tunnelling isn't calculated again for the mean values without four-phonon scattering and with one isotope of each element, but is held at 0.44 W/(m K).", "By the fitted force constants, the lowest optical mode at Γ is 58 cm⁻¹, moving the atoms mostly perpendicular to c, with 89% of its kinetic energy on Ra; and the lowest mode of the waves that double the cell, at Z, is 37 cm⁻¹, with 71% of its kinetic energy on Ra and 25% on Ac. Under 40 cm⁻¹ the fit can be off by tens of cm⁻¹, and can hide a weak instability. A mode can be low because its atoms are heavy, so these shares needn't show which atom is held most loosely.", "At 600 K its phonons are strongly damped. Heat then also shifts their frequencies, which is left out, and can change the value by a third or more.", "A separate calculation of its harmonic spectrum, by frozen waves, found no imaginary mode at its own wavevectors."]}, "run_times": {"this_property": ["Drawing of randomly displaced supercells: 1 s on 4 vCPUs (AMD EPYC).", "r²SCAN single point, 56 runs: from 22 s (72 atoms, 2 k-points) to 6.8 min (90 atoms, 2×2×2 k-mesh) on 16 vCPUs, summing to 71 min.", "r²SCAN single point, 14 runs (54 atoms, 4 k-points): 1.8 to 5.4 min each on 4 vCPUs (Intel Xeon), summing to 43 min.", "r²SCAN DFPT permittivity and Born charges with their ground state (18 atoms, 36 k-points, 96-point k-mesh for the field's response in a reduced basis): 3.4 min on 16 vCPUs (Intel Xeon).", "phono3py and FourPhonon, phonon Boltzmann transport with three-phonon scattering and randomly sampled four-phonon processes, after a fit of force constants to given forces (18 atoms, 441 three-phonon q-points): 2.8 min on 16 vCPUs (Intel Xeon).", "Together these used 23 vCPU-hours."]}}